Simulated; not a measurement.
{"formula": "V4Mn3Ni", "space_group": "Pmmm", "property": "Bader charges", "method": {"name": "r²SCAN, with Bader's analysis of the density", "program": "our DFT code", "known_error": "In our tests on over 100 crystals, our DFT code's and VASP's mean charges of an element differed by 0.01 e in the median, and by about 0.3 e at most, in perchlorates, where our DFT code's match a calculation with all the electrons."}, "notes": ["Sites are numbered by element in the order of the structure's list, and are given only where an element's atoms differ by 0.05 e or more.", "A Bader charge is not an oxidation state: in a salt it's usually smaller, and in an alloy it also counts how the atoms share the space.", "Our own script averages the atoms' charges, and gives any maximum of the density on a bond between two like atoms of a non-metal or metalloid to those atoms.", "Electrons between the atoms, as in an electride, count as an atom's unless the density has a maximum there.", "The remaining notes are on the crystal's structure and ground state.", "r²SCAN can give a metal moments that are too large, or that the real one lacks, and can choose the wrong order.", "r²SCAN's large moments on V made several metals' volumes over 5% too large in our tests."], "structure": {"cell": {"a": 2.997, "b": 4.164, "c": 8.325}, "sites": [["V", "1a", 0, 0, 0], ["V", "1c", 0, 0, 0.5], ["V", "2r", 0, 0.5, 0.2545], ["Mn", "1f", 0.5, 0.5, 0], ["Mn", "2s", 0.5, 0, 0.2534], ["Ni", "1h", 0.5, 0.5, 0.5]], "relaxed_in": "r²SCAN", "starting_structure": "a calculated one from the Alexandria database"}, "values": {"mean_charges_e": {"V": 0.7, "Mn": -0.57, "Ni": -1.07}, "charges_of_unlike_sites_e": {"V1": 0.62, "V2": 0.78, "V3": 0.69}, "mean_basin_volumes_Å3": {"V": 11.2, "Mn": 14.6, "Ni": 15.0}}, "ground_state": {"method": "r²SCAN", "program": "our DFT code", "energy_above_hull_meV_per_atom": 56, "magnetic_order": "ferrimagnetic"}, "run_times": {"this_property": ["Our DFT code, r²SCAN single point with Bader charges (8 atoms, 800 k-points, spin-polarised): 39 s on 16 vCPUs (AMD EPYC)."]}}